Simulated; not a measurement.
{"material": "P4/nmm ZrS(001) on Pm-3m NiAl(110)", "family": "joints between two conductors", "design": {"substrate": "NiAl", "film": "ZrS", "fit": 1}, "method": "One abrupt interface between two stoichiometric slabs in vacuum, at 0 K, with the film strained to the substrate. Indices are on the axes of each space group's standard setting. Each crystal was relaxed beforehand in r²SCAN+rVV10 in VASP. The learned potential PET-MAD ranked its faces and endings, and with D3 chose the arrangement, and but for magnetic metals and some other magnets set the film's thinning and inner displacements and each slab's far face, which DFT holds as they are. r²SCAN+rVV10 in our DFT code (PAW, 480 eV, dipole correction) relaxed up to 6 Å on each side of the interface, and the same atoms of each slab alone, for up to three pairs of endings. The values are those of the pair with the highest work of separation less the cost of its two cuts, which is the potential's less what the bare slabs gain in DFT.", "check_against_measurements": {"summary": "The works were compared with published values for 30 pairs. The 6 pairs of solid elements, whose values rest on estimated surface energies, were 0.27 J/m² off (root mean square), but the 24 of a metal on a carbide, nitride or boride, mostly measured as liquid drops and then raised by 28% (the median by which the solid metals' calculated surface energies exceed their liquids' measured surface tensions), were 1.3 J/m² too high on average, and their differences hardly beat predicting none (1.15 against 1.26 J/m²). The work functions of 41 faces, nearly all of elements, were 0.31 eV off, and 0.11 eV too low on average. Works between other compounds, and the distance, are unchecked. About a fifth of the library was added after this comparison: most of its magnets, ordered alloys and semimetals, every crystal of over 24 atoms, and those with Pr, Nd or a noble gas.", "properties": {"work of separation": {"bar": "missed, with an error in a change of 1.18 J/m², against a bar of 0.45 and 1.44 for predicting no change", "least_change_taken_as_resolved": "1.45 J/m²"}, "contact potential": {"bar": "missed, with an error in a change of 0.41 eV, against a bar of 0.30 and 0.82 for predicting no change", "least_change_taken_as_resolved": "0.45 eV"}}}, "warnings": ["Nothing tests how far the two crystals would react in time, or whether this interface could be grown. Other faces, endings or oxygen contents can give very different values."], "caution": "Some of these results are doubtful; see the notes after them.", "substrate": {"formula": "NiAl", "space_group": "Pm-3m", "lattice_lengths_A": [2.857, 2.857, 2.857], "face": "(110)", "cells_in_the_ending": 1, "outer_planes_before_relaxing": "NiAl, NiAl at 2.0 Å", "on_the_relaxed_bare_face": "each element's outermost atom lies at a depth of 0.0 Å for Al and 0.2 Å for Ni", "bare_work_function_eV": 4.9}, "film": {"formula": "ZrS", "space_group": "P4/nmm", "lattice_lengths_A": [3.592, 3.592, 5.526], "face": "(001)", "cells_in_the_ending": 1, "outer_planes_before_relaxing": "S, Zr at 0.6 Å, Zr at 2.7 Å", "on_the_relaxed_bare_face": "each element's outermost atom lies at a depth of 0.0 Å for S and 0.7 Å for Zr", "note": "The lattice lengths are the unstrained crystal's, and the bare levels the strained film's.", "bare_work_function_eV": 3.34}, "fit": "8 cells of ZrS(001) on 9 of NiAl(110), with [100] along [1-1-2], in 103.9 Å² and 204 atoms; the film is strained by +3.3% and −2.6% in the plane and −0.7% along its normal", "values": {"work_of_separation_J_per_m2": 1.1, "shortest_distance_across_A": 2.42, "contact_potential_eV": -1.56}, "standard_errors": {}, "definitions": {"work_of_separation_J_per_m2": "The energy to part the interface into two relaxed slabs, with the film still strained.", "shortest_distance_across_A": "The shortest distance between an atom of the substrate and one of the film.", "contact_potential_eV": "The film's work function less the substrate's, on the bare faces that join."}, "search": ["the learned potential PET-MAD, with D3's dispersion, relaxed 32 placings, and has a work of separation of 1.01 J/m² for this one", "NiAl ends, before relaxing and in one cell of its face, in NiAl, NiAl at 2.0 Å", "ZrS ends, before relaxing and in one cell of its face, in S, Zr at 0.6 Å, Zr at 2.7 Å"], "other_endings": [], "bonding": "shortest distance across 2.42 Å (Zr–Ni, the film's atom first); contacts within 1.17 times their covalent radii and 0.7 Å of both atoms' shortest: Zr–Ni 8.7 per nm² at 2.42–3.48 Å, Zr–Al 9.6 per nm² at 2.87–3.34 Å", "structure": {"cell_A": [[-5.714, 4.041, 0.0], [-8.572, -12.122, 0.0], [0.0, 0.0, 40.32]], "symbols": "Ni Al Ni Al Ni Al Ni Al Ni Al Ni Al Ni Al Ni Al Ni Al Ni Al Ni Al Ni Al Ni Al Ni Al Ni Al Ni Al Ni Al Ni Al Ni Al Ni Al Ni Al Ni Al Ni Al Ni Al Ni Al Ni Al Ni Al Ni Al Ni Al Ni Al Ni Al Ni Al Ni Al Ni Al Ni Al Ni Al Ni Al Ni Al Ni Al Ni Al Ni Al Ni Al Ni Al Ni Al Ni Al Ni Al Ni Al Ni Al Ni Al Ni Al Ni Al Ni Al Ni Al Ni Al S Zr Zr S S Zr Zr S S Zr Zr S S Zr Zr S S Zr Zr S S Zr Zr S S Zr Zr S S Zr Zr S S Zr Zr S S Zr Zr S S Zr Zr S S Zr Zr S S Zr Zr S S Zr Zr S S Zr Zr S S Zr Zr S S Zr Zr S S Zr Zr S S Zr Zr S S Zr Zr S S Zr Zr S S Zr Zr S S Zr Zr S S Zr Zr S", "substrate_atoms": 108, "positions_from_the_learned_potential_A": [[-11.43, -6.06, 6.88], [-10.0, -8.08, 6.74], [-11.43, -8.08, 8.85], [-10.0, -6.06, 8.8], [-11.43, -6.06, 10.82], [-10.0, -8.08, 10.83], [-11.44, -8.1, 12.85], [-10.0, -6.07, 12.83], [-11.41, -6.07, 14.83], [-10.03, -8.1, 14.83], [-11.4, -8.01, 16.94], [-9.97, -6.08, 16.91], [-8.57, -6.06, 6.88], [-7.14, -8.08, 6.74], [-8.57, -8.08, 8.85], [-7.14, -6.06, 8.8], [-8.57, -6.06, 10.82], [-7.14, -8.08, 10.83], [-8.56, -8.08, 12.84], [-7.14, -6.06, 12.84], [-8.6, -6.09, 14.84], [-7.09, -8.09, 14.86], [-8.6, -8.12, 16.7], [-7.15, -6.08, 16.78], [-8.57, -2.02, 6.88], [-7.14, -4.04, 6.74], [-8.57, -4.04, 8.85], [-7.14, -2.02, 8.8], [-8.57, -2.02, 10.82], [-7.14, -4.04, 10.83], [-8.58, -4.05, 12.85], [-7.15, -2.03, 12.83], [-8.56, -2.03, 14.84], [-7.14, -4.06, 14.87], [-8.61, -4.04, 16.83], [-7.14, -2.01, 16.84], [-5.71, -6.06, 6.88], [-10.0, -4.04, 6.74], [-5.72, -8.08, 8.85], [-4.29, -6.06, 8.8], [-5.71, -6.06, 10.82], [-10.0, -4.04, 10.83], [-11.43, -4.04, 12.85], [-9.99, -2.02, 12.83], [-5.69, -6.06, 14.81], [-10.01, -4.05, 14.88], [-11.37, -4.08, 17.01], [-9.99, -2.05, 16.83], [-5.71, -2.02, 6.88], [-4.29, -4.04, 6.74], [-5.72, -4.04, 8.85], [-4.29, -2.02, 8.8], [-5.71, -2.02, 10.82], [-4.29, -4.04, 10.83], [-5.71, -4.04, 12.84], [-4.28, -2.02, 12.84], [-5.74, -2.04, 14.8], [-4.28, -4.04, 14.86], [-5.7, -4.05, 16.84], [-4.28, -2.02, 16.77], [-5.71, 2.02, 6.88], [-4.29, 0.0, 6.74], [-5.72, -0.0, 8.85], [-4.29, 2.02, 8.8], [-5.71, 2.02, 10.82], [-4.29, -0.0, 10.83], [-5.72, -0.01, 12.85], [-4.3, 2.01, 12.83], [-5.72, 2.02, 14.83], [-4.34, -0.01, 14.86], [-5.77, 0.01, 17.05], [-4.27, 1.99, 16.82], [-2.86, -2.02, 6.88], [-7.14, 0.0, 6.74], [-2.86, -4.04, 8.85], [-1.43, -2.02, 8.8], [-2.86, -2.02, 10.82], [-7.14, -0.0, 10.83], [-8.57, 0.0, 12.86], [-7.14, 2.02, 12.83], [-2.84, -2.01, 14.84], [-7.13, 0.0, 14.89], [-8.53, -0.02, 16.82], [-1.46, -2.01, 16.9], [-11.43, -10.1, 6.88], [-1.43, 0.0, 6.74], [-2.86, -0.0, 8.85], [-10.0, -10.1, 8.8], [-2.86, 2.02, 10.82], [-1.43, -0.0, 10.83], [-2.86, -0.01, 12.84], [-10.0, -10.1, 12.83], [-2.88, 2.02, 14.82], [-1.4, 0.01, 14.83], [-2.84, 0.03, 16.7], [-10.0, -10.11, 16.81], [-8.57, -10.1, 6.88], [-12.86, -8.08, 6.74], [-0.0, -0.0, 8.85], [-7.14, -10.1, 8.8], [-8.57, -10.1, 10.82], [-12.86, -8.08, 10.83], [-8.56, -12.11, 12.84], [-12.85, -6.06, 12.84], [-8.56, -10.11, 14.82], [-12.86, -8.09, 14.9], [-5.74, 3.96, 16.92], [-7.16, -10.09, 16.8], [-4.7, -2.53, 33.58], [-2.2, -2.03, 32.87], [-4.69, -2.53, 30.92], [-2.19, -2.02, 30.23], [-4.69, -2.52, 27.92], [-2.19, -2.01, 27.33], [-4.68, -2.51, 25.24], [-2.19, -2.01, 24.65], [-4.68, -2.5, 22.36], [-2.15, -2.01, 21.96], [-4.73, -2.61, 19.69], [-2.23, -1.97, 19.46], [-2.56, 0.5, 33.58], [-8.63, -11.12, 32.87], [-2.55, 0.51, 30.92], [-8.62, -11.11, 30.23], [-2.54, 0.52, 27.92], [-8.61, -11.1, 27.33], [-2.54, 0.52, 25.24], [-8.61, -11.1, 24.65], [-2.53, 0.55, 22.26], [-8.6, -11.1, 21.66], [-2.5, 0.6, 19.48], [-8.55, -11.17, 19.03], [-8.99, -8.59, 33.58], [-6.49, -8.09, 32.87], [-8.97, -8.59, 30.92], [-6.47, -8.08, 30.23], [-8.97, -8.58, 27.92], [-6.47, -8.07, 27.33], [-8.97, -8.57, 25.24], [-6.47, -8.07, 24.65], [-8.99, -8.61, 22.26], [-6.47, -8.09, 21.83], [-9.0, -8.65, 19.46], [-6.5, -8.0, 19.26], [-6.84, -5.56, 33.58], [-4.34, -5.06, 32.87], [-6.83, -5.56, 30.92], [-4.33, -5.05, 30.23], [-6.83, -5.55, 27.92], [-4.33, -5.04, 27.33], [-6.83, -5.54, 25.24], [-4.33, -5.04, 24.65], [-6.83, -5.56, 22.39], [-4.35, -5.04, 21.81], [-6.78, -5.45, 19.71], [-4.3, -5.08, 19.21], [-7.56, -0.51, 33.58], [-5.06, -0.01, 32.87], [-7.55, -0.5, 30.92], [-5.05, 0.0, 30.23], [-7.54, -0.49, 27.92], [-5.04, 0.01, 27.33], [-7.54, -0.49, 25.24], [-5.04, 0.01, 24.65], [-7.56, -0.52, 22.3], [-5.05, 0.04, 21.86], [-7.52, -0.45, 19.58], [-5.0, -0.05, 19.29], [-5.42, 2.52, 33.58], [-11.49, -9.1, 32.87], [-5.4, 2.53, 30.92], [-11.47, -9.09, 30.23], [-5.4, 2.54, 27.92], [-11.47, -9.08, 27.33], [-5.4, 2.54, 25.24], [-11.47, -9.08, 24.65], [-5.37, 2.57, 22.33], [-11.48, -9.08, 21.67], [-5.4, 2.5, 19.62], [-11.52, -9.02, 19.05], [-11.84, -6.57, 33.58], [-9.34, -6.07, 32.87], [-11.83, -6.57, 30.92], [-9.33, -6.06, 30.23], [-11.83, -6.56, 27.92], [-9.33, -6.05, 27.33], [-11.83, -6.55, 25.24], [-9.33, -6.05, 24.65], [-11.86, -6.59, 22.33], [-9.34, -6.06, 21.96], [-11.82, -6.51, 19.62], [-9.27, -6.09, 19.47], [-9.7, -3.54, 33.58], [-7.2, -3.04, 32.87], [-9.69, -3.54, 30.92], [-7.19, -3.03, 30.23], [-9.69, -3.53, 27.92], [-7.19, -3.02, 27.33], [-9.68, -3.52, 25.24], [-7.19, -3.02, 24.65], [-9.69, -3.51, 22.29], [-7.17, -3.03, 21.86], [-9.71, -3.56, 19.58], [-7.22, -2.98, 19.28]], "relaxed_positions_A": [[-11.43, -6.06, 6.88], [-10.0, -8.08, 6.74], [-11.43, -8.08, 8.85], [-10.0, -6.06, 8.8], [-11.43, -6.06, 10.82], [-10.0, -8.08, 10.83], [-11.46, -8.09, 12.86], [-10.0, -6.06, 12.85], [-11.43, -6.04, 14.88], [-10.07, -8.08, 14.84], [-11.39, -8.05, 16.96], [-10.0, -6.07, 16.99], [-8.57, -6.06, 6.88], [-7.14, -8.08, 6.74], [-8.57, -8.08, 8.85], [-7.14, -6.06, 8.8], [-8.57, -6.06, 10.82], [-7.14, -8.08, 10.83], [-8.57, -8.07, 12.86], [-7.13, -6.06, 12.87], [-8.59, -6.07, 14.87], [-7.08, -8.06, 14.87], [-8.6, -8.06, 16.69], [-7.17, -6.07, 16.91], [-8.57, -2.02, 6.88], [-7.14, -4.04, 6.74], [-8.57, -4.04, 8.85], [-7.14, -2.02, 8.8], [-8.57, -2.02, 10.82], [-7.14, -4.04, 10.83], [-8.56, -4.05, 12.89], [-7.16, -2.03, 12.87], [-8.57, -2.02, 14.94], [-7.15, -4.05, 14.95], [-8.63, -4.04, 16.91], [-7.13, -2.01, 17.0], [-5.71, -6.06, 6.88], [-10.0, -4.04, 6.74], [-5.72, -8.08, 8.85], [-4.29, -6.06, 8.8], [-5.71, -6.06, 10.82], [-10.0, -4.04, 10.83], [-11.41, -4.03, 12.85], [-9.99, -2.01, 12.88], [-5.68, -6.05, 14.91], [-9.99, -4.04, 14.91], [-11.36, -4.05, 16.88], [-10.01, -2.03, 17.0], [-5.71, -2.02, 6.88], [-4.29, -4.04, 6.74], [-5.72, -4.04, 8.85], [-4.29, -2.02, 8.8], [-5.71, -2.02, 10.82], [-4.29, -4.04, 10.83], [-5.71, -4.04, 12.9], [-4.3, -2.03, 12.87], [-5.75, -2.03, 14.91], [-4.27, -4.03, 14.95], [-5.72, -4.04, 16.9], [-4.26, -2.01, 16.91], [-5.71, 2.02, 6.88], [-4.29, 0.0, 6.74], [-5.72, -0.0, 8.85], [-4.29, 2.02, 8.8], [-5.71, 2.02, 10.82], [-4.29, 0.0, 10.83], [-5.74, -0.01, 12.85], [-4.31, 2.01, 12.84], [-5.72, 2.0, 14.87], [-4.35, -0.02, 14.87], [-5.77, 0.01, 16.89], [-4.3, 2.04, 16.94], [-2.86, -2.02, 6.88], [-7.14, 0.0, 6.74], [-2.86, -4.04, 8.85], [-1.43, -2.02, 8.8], [-2.86, -2.02, 10.82], [-7.14, 0.0, 10.83], [-8.58, 0.01, 12.89], [-7.14, 2.02, 12.85], [-2.84, -2.01, 14.87], [-7.15, 0.0, 14.91], [-8.51, -0.0, 16.91], [-1.43, -2.01, 16.99], [-11.43, -10.1, 6.88], [-1.43, 0.0, 6.74], [-2.86, -0.0, 8.85], [-10.0, -10.1, 8.8], [-2.86, 2.02, 10.82], [-1.43, 0.0, 10.83], [-2.87, -0.01, 12.86], [-10.0, -10.1, 12.84], [-2.9, 1.99, 14.82], [-1.37, 0.0, 14.84], [-2.84, -0.02, 16.69], [-10.01, -10.1, 16.75], [-8.57, -10.1, 6.88], [-12.86, -8.08, 6.74], [-0.0, -0.0, 8.85], [-7.14, -10.1, 8.8], [-8.57, -10.1, 10.82], [-12.86, -8.08, 10.83], [-8.54, -12.11, 12.86], [-12.84, -6.05, 12.85], [-8.53, -10.07, 14.82], [-12.86, -8.08, 14.96], [-5.77, 4.01, 16.95], [-7.14, -10.11, 16.95], [-4.69, -2.54, 34.04], [-2.19, -2.04, 33.33], [-4.68, -2.53, 31.38], [-2.18, -2.03, 30.69], [-4.68, -2.52, 28.38], [-2.17, -2.02, 27.79], [-4.67, -2.52, 25.7], [-2.17, -2.02, 25.11], [-4.68, -2.54, 22.79], [-2.13, -2.15, 22.32], [-4.71, -2.67, 19.85], [-2.19, -1.85, 19.85], [-2.55, 0.49, 34.04], [-8.62, -11.13, 33.33], [-2.53, 0.5, 31.38], [-8.61, -11.12, 30.69], [-2.53, 0.51, 28.38], [-8.6, -11.11, 27.79], [-2.53, 0.51, 25.7], [-8.6, -11.11, 25.11], [-2.55, 0.48, 22.86], [-8.5, -11.17, 22.4], [-2.52, 0.61, 19.01], [-8.7, -11.1, 19.93], [-8.98, -8.6, 34.04], [-6.48, -8.1, 33.33], [-8.96, -8.6, 31.38], [-6.46, -8.09, 30.69], [-8.96, -8.58, 28.38], [-6.46, -8.08, 27.79], [-8.96, -8.58, 25.7], [-6.46, -8.08, 25.11], [-8.94, -8.56, 22.86], [-6.32, -8.08, 22.32], [-8.95, -8.67, 19.01], [-6.57, -8.04, 19.84], [-6.83, -5.57, 34.04], [-4.33, -5.07, 33.33], [-6.82, -5.56, 31.38], [-4.32, -5.06, 30.69], [-6.82, -5.55, 28.38], [-4.32, -5.05, 27.79], [-6.82, -5.55, 25.7], [-4.32, -5.05, 25.11], [-6.81, -5.54, 22.79], [-4.35, -5.03, 22.07], [-6.78, -5.39, 19.84], [-4.25, -5.13, 19.49], [-7.55, -0.52, 34.04], [-5.05, -0.02, 33.33], [-7.53, -0.51, 31.38], [-5.03, -0.01, 30.69], [-7.53, -0.5, 28.38], [-5.03, 0.0, 27.79], [-7.53, -0.5, 25.7], [-5.03, 0.0, 25.11], [-7.61, -0.6, 22.75], [-5.17, 0.0, 22.31], [-7.51, -0.41, 19.91], [-4.91, -0.03, 19.83], [-5.4, 2.51, 34.04], [-11.48, -9.11, 33.33], [-5.39, 2.52, 31.38], [-11.46, -9.1, 30.69], [-5.39, 2.53, 28.38], [-11.46, -9.09, 27.79], [-5.39, 2.53, 25.7], [-11.46, -9.09, 25.11], [-5.42, 2.49, 22.66], [-11.56, -9.03, 22.4], [-5.31, 2.53, 19.98], [-11.35, -9.09, 19.94], [-11.83, -6.58, 34.04], [-9.33, -6.08, 33.33], [-11.82, -6.57, 31.38], [-9.32, -6.07, 30.69], [-11.82, -6.56, 28.38], [-9.32, -6.06, 27.79], [-11.82, -6.56, 25.7], [-9.32, -6.06, 25.11], [-11.79, -6.53, 22.67], [-9.36, -5.92, 22.33], [-11.87, -6.56, 19.99], [-9.29, -6.22, 19.85], [-9.69, -3.55, 34.04], [-7.19, -3.05, 33.33], [-9.68, -3.54, 31.38], [-7.18, -3.04, 30.69], [-9.68, -3.53, 28.38], [-7.17, -3.03, 27.79], [-9.67, -3.53, 25.7], [-7.17, -3.03, 25.11], [-9.6, -3.43, 22.75], [-7.14, -3.05, 22.07], [-9.69, -3.61, 19.9], [-7.23, -2.93, 19.5]], "largest_force_eV_per_A": 0.079}, "notes_on_the_results": {"warnings": ["The joined cell has rearranged, moving an atom of Zr in ZrS by 1.2 Å, and another search could end elsewhere."]}, "run_times": ["structure search with the learned potential PET-MAD and D3 (204 atoms): 199 s on 16 vCPUs (AMD EPYC).", "r²SCAN+rVV10 relaxation of a slab in our DFT code, 3 runs (96 to 204 atoms): 114 to 1,600 s each on 16 vCPUs (Intel Xeon).", "r²SCAN+rVV10 single point of a slab in our DFT code, 3 runs (96 to 204 atoms): 83 to 628 s each on 16 vCPUs (Intel Xeon)."]}